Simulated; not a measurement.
{"material": "amorphous Ta₈₂Al₁₈ oxide", "nominal_atomic_percent": {"Al": 5.42, "O": 69.88, "Ta": 24.7}, "how_its_cells_were_made": "The learned potential PET-MAD-S 1.6 cooled 6 melts of about 100 atoms (starting temperature 4300 to 4400 K) at 94 to 97 K/ps, with its pressure corrected to DFT's, to 45% of their starting temperature, and then to 300 K in a few ps. VASP, in r²SCAN+rVV10 without spin, then relaxed each glass's atoms and volume at 0 K. Springs kept the hot anions from pairing. So fast a quench leaves more disorder than a real glass has, and the composition may really crystallise or unmix.", "cell": "Number 1 of 6. One cell's values scatter about the glass's.", "atoms_in_the_cell": {"Al": 5, "O": 70, "Ta": 25}, "structure": {"method": "A learned potential's quench, last relaxed in r²SCAN+rVV10 by our DFT code.", "cubic_cell_side_angstrom": 11.162, "positions_angstrom": {"Al": [[9.89, 0.01, 1.05], [6.71, 10.46, 1.3], [0.44, 2.05, 6.78], [1.55, 10.09, 2.34], [8.23, 4.38, 4.54]], "O": [[7.81, 9.27, 8.93], [1.06, 8.6, 1.55], [7.33, 2.51, 2.41], [7.83, 5.36, 8.43], [7.31, 5.03, 3.13], [2.54, 9.47, 6.86], [2.78, 3.82, 10.04], [5.77, 4.53, 11.09], [2.58, 7.0, 8.39], [0.97, 0.55, 6.07], [2.81, 0.56, 10.3], [9.08, 5.96, 4.65], [5.22, 4.84, 7.42], [7.61, 0.14, 4.46], [10.27, 8.41, 4.92], [4.51, 2.21, 8.06], [6.21, 1.35, 6.0], [9.7, 3.62, 9.45], [5.14, 1.25, 3.44], [0.32, 3.31, 3.16], [1.48, 2.08, 8.21], [0.7, 5.77, 2.76], [0.66, 6.73, 0.03], [7.5, 6.08, 0.62], [4.37, 9.67, 9.18], [3.18, 10.3, 1.75], [5.05, 3.67, 2.09], [9.78, 0.87, 10.66], [1.03, 3.36, 5.78], [3.89, 0.62, 5.6], [2.06, 9.03, 10.28], [10.0, 1.72, 1.9], [1.46, 9.9, 4.02], [9.08, 2.88, 4.35], [2.92, 4.39, 3.84], [4.68, 2.31, 10.6], [7.44, 4.03, 6.12], [5.92, 9.96, 6.45], [4.48, 8.54, 0.71], [0.59, 0.15, 1.54], [8.76, 7.55, 2.4], [7.71, 8.77, 4.55], [0.86, 6.15, 5.35], [6.63, 6.49, 5.44], [10.02, 0.01, 3.91], [2.95, 7.57, 2.92], [0.5, 2.84, 0.3], [9.9, 2.31, 7.1], [9.94, 9.41, 0.72], [4.76, 3.31, 5.04], [0.09, 7.79, 7.44], [5.9, 7.65, 8.13], [7.55, 2.41, 10.97], [4.11, 9.66, 4.38], [2.82, 2.85, 1.51], [2.34, 1.5, 3.42], [5.79, 7.38, 2.93], [8.22, 0.03, 1.73], [11.12, 9.44, 9.17], [9.61, 7.66, 10.12], [7.12, 8.96, 0.46], [6.46, 0.21, 8.95], [8.77, 7.44, 7.12], [5.91, 10.08, 2.82], [5.44, 11.1, 0.22], [3.16, 5.66, 0.91], [10.01, 5.04, 6.89], [8.99, 4.06, 1.03], [7.09, 2.82, 8.27], [9.43, 10.14, 6.89]], "Ta": [[8.39, 7.67, 0.57], [1.2, 4.53, 4.38], [6.29, 1.87, 9.72], [1.77, 6.71, 1.67], [1.01, 2.06, 2.01], [4.45, 8.71, 2.62], [5.69, 2.99, 6.61], [9.8, 2.7, 11.07], [4.0, 4.06, 0.38], [7.13, 4.18, 1.34], [2.37, 10.69, 5.43], [8.91, 3.77, 7.73], [6.55, 6.1, 7.31], [0.19, 8.53, 10.92], [9.18, 9.95, 5.02], [7.43, 7.08, 3.8], [9.46, 8.75, 8.27], [6.01, 9.58, 8.24], [10.36, 6.75, 5.97], [1.77, 8.51, 8.29], [8.58, 1.43, 3.29], [3.94, 2.69, 3.35], [5.55, 11.04, 4.74], [2.98, 2.14, 9.24], [3.83, 10.17, 10.99]]}}, "density": {"method": "The volume that VASP's r²SCAN+rVV10 gave after the learned potential's quench.", "known_error": "It was 4% from the measured density (root mean square) in 45 oxide glasses and dense films.", "g_per_cm3": 6.9}, "thermal_conductivity": {"method": "Calculated by the harmonic theory of Allen and Feldman, in r²SCAN+rVV10 without spin, by our plane-wave PAW DFT code. That relaxed the cell's atoms again at its volume, to 0.003 eV/Å, and found its force constants by perturbation theory, at 500 eV and Γ. They were interpolated to 4×4×4 wavevectors, with the long-ranged forces of the Born charges. A mode's diffusivity sums its couplings to the others by the heat flux, and we gave that sum's delta function a Gaussian's standard deviation of 1.2 meV, which is four spacings of the lower half of the modes. The modes have Bose–Einstein statistics, and the structure is frozen at every temperature. Anharmonicity, the long free paths of sound waves, any electrons' heat and a film's interfaces are left out.", "known_error": "It usually reads low, and it failed its check on films. For about 55 bulk oxide glasses at room temperature, it gave a median 0.8 of the measured value, and 0.65 to 1.1 for eight in ten. About a quarter of those were measured as diffusivities, which we multiplied by our own heat capacities. For 19 oxide and nitride films the median was 0.8 too, but that range was 0.5 to 1.6, and it predicted the changes between one laboratory's films no better than assuming none. In–Zn and In–Ga–Zn oxides read 0.45 to 0.75, and no oxide of Hf or Zr could be checked. Other temperatures are nearly unchecked, and the cold values can be much lower still, as Si₃N₄'s was at 100 K.", "at_300_k_w_per_m_k": 0.613, "along_x_y_and_z_at_300_k_w_per_m_k": [0.597, 0.634, 0.61], "by_temperature_w_per_m_k": {"100 K": 0.319, "150 K": 0.426, "200 K": 0.506, "250 K": 0.567, "300 K": 0.613, "400 K": 0.675, "500 K": 0.713, "600 K": 0.736}}, "dielectric_response": {"method": "Perturbation theory in r²SCAN+rVV10 by our DFT code, on a shifted 2×2×2 mesh, with the ions' part from the harmonic modes at Γ. One soft mode can dominate that part in a cell.", "known_error": "These weren't themselves checked against measurements. In 356 oxide cells both constants were a median 2% above those of a method in VASP, whose static constant erred by about 25% against measured oxides. That one was 1.6 to 1.8 times too high for five of nine films with much La or Zr, and only 0.4 to 0.6 of the four highest measured constants, those of Nb₂O₅, SrTa₂O₆, LaLuO₃ and a bismuth borate.", "electronic_dielectric_constant": 3.94, "static_dielectric_constant": 17.4, "mean_born_charges_e": {"Al": 3.15, "O": -2.33, "Ta": 5.89}}, "run_times": ["r²SCAN+rVV10 relaxation, perturbation theory with a field and Allen–Feldman sums in our DFT code (100 atoms): 572 s on 16 vCPUs (AMD EPYC)."]}